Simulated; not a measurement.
{"formula": "Sc3CoAg2", "space_group": "Cmmm", "property": "orbital make-up of the electronic states", "method": {"name": "r²SCAN, with Löwdin's projections of the states", "program": "our DFT code", "known_error": "In our tests on 61 crystals, our DFT code and VASP agreed within 0.05 eV on a centre and 1 point on a share nine times in ten, but another choice of orbitals often changes a share by 10 to 60% of itself, and typically moves a centre by 0.1 eV, or by 0.3 for an early metal's d and 0.7 for a metal's p."}, "notes": ["Our DFT code projects the states on free atoms' orbitals, made orthogonal by Löwdin's method, and our own script averages over energy, so counts and shares are approximate.", "A shell's centre is the mean energy of the middle 80% of its filled states, over all its element's atoms, and its marks are the means around their 10% and 90% points. Its count includes its share of the bonds, so a formally empty shell has one too.", "Energies are from the Fermi level, and states are counted down to −12 eV, or −17 for Sc 3d. A shell may have gaps between its marks, so its centre is a mean and needn't be a level. Weight in a distant band can pull a mark far out, and the centre too.", "Densities of states are of both spins, and are converged to about 5%, except beside narrow peaks and in dips. Those at the Fermi level are averaged over about 0.1 eV, so beside a steep edge they take in its tail.", "The rest of the states lies in shells that aren't named, such as most elements' outer s, or in no orbital, as between the atoms. Most metals' empty p shells aren't projected on, so their neighbours' counts and shares take in part of that weight.", "The d shell of Sc is wide enough to take in part of the neighbours' states, so its weight in the filled states and at the Fermi level can be too high.", "The remaining notes are on the crystal's structure and ground state.", "r²SCAN puts the magnetic metals Cr, Fe and Co too low in energy beside many of their compounds, so one that has been made can seem unstable, most of all where that element is among its competing phases.", "r²SCAN can give a metal moments that are too large, or that the real one lacks, and can choose the wrong order."], "structure": {"cell": {"a": 4.673, "b": 13.994, "c": 6.807}, "sites": [["Sc", "4k", 0, 0, 0.2364], ["Sc", "8n", 0, 0.3273, 0.2297], ["Co", "4i", 0, 0.1654, 0], ["Ag", "2b", 0.5, 0, 0], ["Ag", "2c", 0.5, 0, 0.5], ["Ag", "4j", 0, 0.164, 0.5]], "relaxed_in": "r²SCAN", "starting_structure": "a calculated one from the Alexandria database"}, "values": {"filled_shells": {"Sc 3d": {"electrons_per_atom": 1.9, "centre_eV": -1.71, "lower_mark_eV": -4.8, "upper_mark_eV": -0.3}, "Co 3d": {"electrons_per_atom": 7.8, "centre_eV": -2.07, "lower_mark_eV": -3.2, "upper_mark_eV": -1.1}, "Ag 4d": {"electrons_per_atom": 9.7, "centre_eV": -5.41, "lower_mark_eV": -5.8, "upper_mark_eV": -4.7}}, "states_at_the_fermi_level_per_eV_per_atom": 0.64, "mean_states_per_eV_per_atom_in_ranges_from_the_fermi_level": {"−1.5 to 0 eV": 0.78, "−0.3 to 0 eV": 0.63, "0 to 0.3 eV": 0.6, "0 to 1.5 eV": 0.84}, "shares_at_the_fermi_level_percent": {"Sc 3d": 56, "Co 3d": 7, "Ag 4d": 4, "the rest": 33}, "states_at_the_fermi_level_per_eV_per_atom_of_its_element": {"Sc 3d": 0.72, "Co 3d": 0.27, "Ag 4d": 0.073}}, "ground_state": {"method": "r²SCAN", "program": "our DFT code", "energy_above_hull_meV_per_atom": 29, "magnetic_order": "antiferromagnetic"}, "notes_on_the_results": {"notes": ["Within 1.5 eV of the Fermi level the density of states, per eV and atom and averaged over about 0.1 eV, is highest (1.27) at +0.90 eV. It stays above half of that from +0.38 to +1.08 eV. Within 1.5 eV of the Fermi level it is lowest (0.40) at +1.15 eV."]}, "run_times": {"this_property": ["Our DFT code, r²SCAN single point with density of states (24 atoms, 8×8×8 k-mesh, 15×15×15 k-mesh for the density of states, spin-polarised): 14 min on 16 vCPUs (AMD EPYC)."]}}